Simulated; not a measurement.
{"conductor": "TiSi2 (C54)", "space_group": "Fddd", "boundary": "(101) twin boundary", "disorientation_deg": 59, "guest": "F as an interstitial", "series": ["The resistance that guests add to the (101) twin boundary of TiSi2 (C54)", "The resistance that F adds to conductors' grain boundaries"], "method": "Landauer transmission at zero bias between two semi-infinite perfect crystals, from plane-wave PAW DFT in our DFT code, in r²SCAN, PBEsol and LAK (the meta-GGA of Lebeda, Aschebrock and Kümmel), all on one structure. The junction's potential comes from a slab of 139 atoms, with about 15 Å or more of each crystal, k-points that span 38 Å or more, a Gaussian smearing of 0.1 eV and no search for lower electronic states. Each crystal's potential comes from a bulk run of its own. The plane waves fade out smoothly around 570 eV in r²SCAN, 510 eV in PBEsol and 570 eV in LAK. The conductance per area, G, is averaged over the electrons' energies at 300 K, with the atoms at rest, and is summed over 718 inequivalent k-points in r²SCAN, which the program refined. With G₁ and G₂ the perfect crystals' ballistic conductances, the specific resistance is 1/G − (1/G₁ + 1/G₂)/2, a formula that takes the arriving electrons' directions to be randomised. 1 fΩ m² is 10⁻¹⁵ Ω m². Those sizes and methods are of the cell with 2.49 guests per nm². The clean boundary has the same cutoffs, in its own repeat.", "structure_found_by": "The clean boundary is flat, ordered and at 0 K. 928 trials on interatomic potentials, ranked by the learned potential PET-MAD, proposed its forms, at the crystal's own composition. r²SCAN relaxed the best in a periodic bicrystal, whose boundaries are about 14 Å apart, and this is the lowest that ended soundly, or the simplest that ties with it. It was then set between two perfect crystals at r²SCAN's lattice, which were held at the offset of that bicrystal's grains, and r²SCAN relaxed the 19 Å between them again, in a slab with about 7 Å or more of each. At 1.24 guests per nm², a learned potential proposed the guest's sites, r²SCAN relaxed 6 of them, and the lowest sound one was taken. Each denser cell starts from that site in a smaller repeat, with no new search, so it needn't be the lowest form at its coverage, and whether it would form wasn't calculated. Every cell was relaxed as a bicrystal with guests at one of its two boundaries, whose grains could part and slide, and then between perfect crystals as the clean one was. The guests are an ordered array, and not a random one. The dilute guest had no moment over 0.1 μB, so no cell has spin.", "tests": "On 15 ordered grain boundaries in 11 conductors, 25 Å of each crystal in the slab changed the resistance by at most 0.5%. Relaxing a region about 10 Å thicker around each of those boundaries changed its resistance by at most 2%. As a second code, SIESTA with TBtrans repeated 200 of our smaller ordered boundaries in PBEsol, on the same structures and by the same formula. Of those, 95 had a guest, and 183 were drawn at random. It gave no result on 2 more. Our DFT code's whole resistance differed from SIESTA's by a median 1.3%, and by at most 20%. In seven null tests, in which the guest was the host's own atom in a shaken supercell, the resistance came within 1.5% of the clean boundary's, and our margin for a real change is twice that. Without the refined run, what the guests add in the main method moved by a median 0.2% of the clean boundary's resistance, and by at most 3%, in 51 cells of 19 cases. A null test at copper's coherent twin was then 3.6% off, so without that run the margin is 7% at a boundary that reflects under a tenth.", "lab_check": "We found no usable measurement of what a known amount of an impurity adds to a boundary's resistance. On elemental metals' clean boundaries this method missed its lab check, as in earlier studies, since real polycrystals resisted up to several times as much.", "the_dilute_site": {"about": "In r²SCAN, PBEsol and RPBE, on r²SCAN's structures, scaled to each method's lattice, at a fixed length and at 0 K. A negative energy favours the boundary over the guest's lowest such site in the bulk. In 20 tests, twice the area moved such an energy by about 0.04 eV on average (3 to 6% of the mean size), and by 0.2 eV at most. The lab check above isn't of these energies.", "sort": "an added atom", "distance_from_the_boundary's_plane_A": 0.0, "segregation_energy_eV": {"r²SCAN": -0.33, "PBEsol": -0.25, "RPBE": -0.3}}, "by_coverage": [{"guests_per_nm2": 1.24, "guests'_spacing_along_their_rows_and_between_those_A": [9.6, 8.4], "doubts": ["Some of these results are doubtful; see the notes after them."], "results": {"r²SCAN": {"specific_resistance_fOhm_m2": 1.11, "conductance_per_fOhm_m2": 0.3756, "perfect_crystal's_ballistic_conductance_per_fOhm_m2": 0.643, "percent_of_channels_reflected": 41.6, "program's_estimate_of_the_k_sum's_error_in_the_conductance_percent": 0.8}, "PBEsol": {"specific_resistance_fOhm_m2": 1.11, "conductance_per_fOhm_m2": 0.3747, "perfect_crystal's_ballistic_conductance_per_fOhm_m2": 0.643, "percent_of_channels_reflected": 41.7, "program's_estimate_of_the_k_sum's_error_in_the_conductance_percent": 0.7}, "LAK": {"specific_resistance_fOhm_m2": 1.09, "conductance_per_fOhm_m2": 0.3792, "perfect_crystal's_ballistic_conductance_per_fOhm_m2": 0.647, "percent_of_channels_reflected": 41.4, "program's_estimate_of_the_k_sum's_error_in_the_conductance_percent": 0.8}}, "clean_boundary's_specific_resistance_fOhm_m2": {"r²SCAN": 0.982, "PBEsol": 0.97, "LAK": 0.965}, "added_resistance_fOhm_m2": {"r²SCAN": 0.125, "PBEsol": 0.144, "LAK": 0.128}, "added_as_percent_of_the_clean": {"r²SCAN": 13, "PBEsol": 15, "LAK": 13}, "agreement": "All 3 methods with a value have it raise the resistance, by 13% to 15%.", "in_r²SCAN": {"guest's_neighbours_within_1.25_times_its_shortest_bonds_A": {"Si": [1.69, 2.27], "Ti": [2.21, 2.21]}, "widening_over_the_clean_boundary_A": 0.13, "grains'_slide_from_the_start_A": 0.0, "largest_change_in_a_distance_under_3.5_A_from_the_start_A": 0.02, "guest's_Bader_charge_e": -0.98}, "notes_on_the_results": {"doubts": ["In r²SCAN and PBEsol and LAK this cell or the clean one lacks the second, refined self-consistent run, so their difference is less sure."]}}, {"guests_per_nm2": 2.49, "guests'_spacing_along_their_rows_and_between_those_A": [4.9, 8.2], "doubts": ["Some of these results are doubtful; see the notes after them."], "results": {"r²SCAN": {"specific_resistance_fOhm_m2": 1.52, "conductance_per_fOhm_m2": 0.3259, "perfect_crystal's_ballistic_conductance_per_fOhm_m2": 0.644, "percent_of_channels_reflected": 49.4, "program's_estimate_of_the_k_sum's_error_in_the_conductance_percent": 0.6}, "PBEsol": {"specific_resistance_fOhm_m2": 1.52, "conductance_per_fOhm_m2": 0.3251, "perfect_crystal's_ballistic_conductance_per_fOhm_m2": 0.643, "percent_of_channels_reflected": 49.5, "program's_estimate_of_the_k_sum's_error_in_the_conductance_percent": 0.6}, "LAK": {"specific_resistance_fOhm_m2": 1.49, "conductance_per_fOhm_m2": 0.3291, "perfect_crystal's_ballistic_conductance_per_fOhm_m2": 0.647, "percent_of_channels_reflected": 49.2, "program's_estimate_of_the_k_sum's_error_in_the_conductance_percent": 0.6}}, "clean_boundary's_specific_resistance_fOhm_m2": {"r²SCAN": 0.982, "PBEsol": 0.97, "LAK": 0.965}, "added_resistance_fOhm_m2": {"r²SCAN": 0.533, "PBEsol": 0.551, "LAK": 0.529}, "added_as_percent_of_the_clean": {"r²SCAN": 54, "PBEsol": 57, "LAK": 55}, "agreement": "All 3 methods with a value have it raise the resistance, by 54% to 57%.", "in_r²SCAN": {"guest's_neighbours_within_1.25_times_its_shortest_bonds_A": {"Si": [1.71, 2.09], "Ti": [2.28, 2.28]}, "widening_over_the_clean_boundary_A": 0.25, "grains'_slide_from_the_start_A": 0.01, "largest_change_in_a_distance_under_3.5_A_from_the_start_A": 0.25, "guest's_Bader_charge_e": "left out, as the program doubted its basins"}, "notes_on_the_results": {"doubts": ["In r²SCAN and PBEsol and LAK this cell or the clean one lacks the second, refined self-consistent run, so their difference is less sure."]}}], "the_boundary": {"about": "In r²SCAN, for the clean boundary in the periodic bicrystal. A bond joins unlike atoms within 3.47 Å. An atom is disturbed if its neighbours lie, as a root mean square, over a tenth of the shortest bond from their places in either grain.", "lattice_constants_A": [4.779, 8.228, 8.521], "energy_J_m2": 0.306, "excess_volume_A3_per_A2": -0.12, "repeat's_area_A2": 40.2, "the_boundary's_plane_is": "a mirror", "disturbed_atoms_per_nm2": 14.9, "net_bonds_missing_per_nm2": 0.0, "shortest_distances_A": {"bicrystal": {"Si–Si": 2.5, "Si–Ti": 2.52, "Ti–Ti": 3.14}, "bulk": {"Si–Si": 2.52, "Si–Ti": 2.55, "Ti–Ti": 3.19}}}, "structure_at_2.49_guests_per_nm2": {"guest's_place_among_the_atoms_between_counted_from_0": 30, "repeat_in_the_plane_A": [[8.228, 0.0, 0.0], [0.0, 4.885, 0.0]], "lower_crystal": {"fills_the_heights_below_A": 5.15, "vectors_A": [[0.0, 4.885, 0.0], [-8.228, 0.0, 0.0], [4.114, -1.1688, 2.0841]], "atoms_A": [["Ti", 5.139, 3.077, 8.276], ["Ti", 3.082, 1.804, 6.192], ["Si", -0.312, 0.53, 4.108], ["Si", 2.362, 0.53, 4.108], ["Si", 0.305, 1.804, 6.192], ["Si", 5.859, 1.804, 6.192]]}, "atoms_between_A": [["Ti", 1.021, 4.244, 6.191], ["Ti", 3.084, 1.801, 6.189], ["Si", 0.31, 1.801, 6.183], ["Si", 5.856, 1.806, 6.19], ["Si", 3.795, 4.243, 6.184], ["Si", 6.479, 4.248, 6.189], ["Si", 4.42, 0.632, 8.262], ["Si", 2.361, 3.082, 8.271], ["Si", 1.744, 0.64, 8.272], ["Si", 7.915, 3.072, 8.267], ["Ti", 7.196, 0.628, 8.273], ["Ti", 5.139, 3.076, 8.278], ["Si", 6.468, 1.908, 10.335], ["Si", 3.795, 1.906, 10.339], ["Si", 0.31, 4.345, 10.342], ["Si", 5.852, 4.366, 10.359], ["Ti", 3.075, 4.357, 10.364], ["Ti", 1.033, 1.905, 10.371], ["Si", 4.413, 3.205, 12.368], ["Ti", 7.182, 3.145, 12.4], ["Si", 1.767, 3.201, 12.436], ["Si", 7.957, 0.725, 12.44], ["Si", 2.365, 0.758, 12.451], ["Ti", 5.18, 0.764, 12.485], ["Si", 5.399, 2.692, 14.587], ["Ti", 3.004, 2.029, 14.591], ["Si", 0.341, 2.027, 14.592], ["Si", 7.055, 4.205, 14.592], ["Ti", 1.169, 4.449, 14.592], ["Si", 3.672, 4.498, 14.593], ["F", 6.05, 0.704, 14.594], ["Ti", 5.182, 0.764, 16.699], ["Si", 2.366, 0.759, 16.732], ["Si", 7.958, 0.725, 16.744], ["Si", 1.768, 3.201, 16.747], ["Ti", 7.184, 3.145, 16.784], ["Si", 4.416, 3.205, 16.811], ["Ti", 1.035, 1.905, 18.812], ["Ti", 3.077, 4.357, 18.819], ["Si", 5.854, 4.366, 18.824], ["Si", 0.311, 4.345, 18.841], ["Si", 3.797, 1.906, 18.843], ["Si", 6.469, 1.907, 18.849], ["Ti", 5.141, 3.077, 20.905], ["Ti", 7.197, 0.628, 20.91], ["Si", 7.917, 3.072, 20.916], ["Si", 1.746, 0.64, 20.911], ["Si", 2.363, 3.082, 20.912], ["Si", 4.421, 0.632, 20.921], ["Ti", 3.086, 1.801, 22.994], ["Ti", 1.023, 4.244, 22.992], ["Si", 3.797, 4.243, 22.999], ["Si", 6.481, 4.248, 22.994], ["Si", 0.312, 1.801, 23.0], ["Si", 5.858, 1.807, 22.993]], "upper_crystal": {"fills_the_heights_above_A": 24.033, "vectors_A": [[0.0, -4.885, 0.0], [8.228, 0.0, 0.0], [-4.114, 1.1688, 2.0841]], "atoms_A": [["Ti", -1.03, -1.913, 25.075], ["Ti", 1.027, -0.639, 22.991], ["Si", 4.421, 0.635, 20.906], ["Si", 1.746, 0.635, 20.906], ["Si", 3.803, -0.639, 22.991], ["Si", -1.75, -0.639, 22.991]]}}, "run_times": ["r²SCAN relaxation between two leads, in our DFT code (90 atoms): 9 s on one H200.", "r²SCAN relaxation of a bicrystal and its third vector, in our DFT code, 2 runs (85 to 169 atoms): 195 to 200 s each on 32 vCPUs (AMD EPYC 9755, Intel Xeon).", "r²SCAN relaxation of a bicrystal and its third vector, in our DFT code, 2 runs (84 to 168 atoms): 11 to 15 s each on one H100.", "r²SCAN relaxation between two leads, in our DFT code, 2 runs (91 to 181 atoms): 12 to 16 s each on one H100.", "r²SCAN transmission in our DFT code, 3 runs (138 to 277 atoms): 77 to 272 s each on one H100.", "PBEsol transmission in our DFT code, 3 runs (138 to 277 atoms): 63 to 256 s each on one H100.", "LAK transmission in our DFT code, 3 runs (138 to 277 atoms): 87 to 360 s each on one H100."]}